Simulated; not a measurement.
{"formula": "Mg(VO)2(PO4)2", "space_group": "C2/m", "property": "phonon spectrum", "method": {"name": "harmonic phonons by finite displacements in r²SCAN+U", "program": "The DFT code for the forces and phonopy 4.13 for the interpolation, with our own scripts for the force constants and sums", "known_error": "In our tests of r²SCAN on magnetic insulators, mostly with a U, the highest optical frequency at Γ, without any longitudinal shift, was typically 1% from the measured one and at worst 35% (17 crystals), and the entropy, which lacks the spins' part, up to 22% too low (4)."}, "notes": ["The force constants are from frozen waves at 6 distinct wavevectors, on a superlattice that is at least 10 Å across.", "The LO–TO splitting is from Born charges and ε∞ found by perturbation theory with PBEsol+U, on the crystal as relaxed in PBEsol+U, with a U of 2.4 eV on V, so the longitudinal modes and the highest frequency are less sure than the rest.", "The optical frequencies at Γ are without the shift of the longitudinal modes.", "The sums over the modes are given whether or not the crystal survives to each temperature, and leave out anharmonicity, thermal expansion and the spins' part.", "An instability between the calculated wavevectors could be missed, as could a weak one to a uniform strain.", "The Debye temperature is that of a Debye spectrum with the same mean frequency, and can lie far from the usual one, which rests on the sound waves.", "The dispersion's lines are in the reciprocal axes of the conventional cell, and run from Γ up to the wave that doubles the primitive cell. A point with * is interpolated, which is least sure for the lowest branches, and can make a real mode imaginary. At ζ = 0 the longitudinal modes have their shift for that direction.", "Wavevectors q are in the reciprocal axes of the conventional cell.", "The remaining notes are on the crystal's structure and ground state.", "r²SCAN+U can choose the wrong magnetic order, or give one to a crystal that really has none.", "A U can give moments to a compound with one d electron that really has none, as it does the metal SrVO₃, and VO₂, whose ions really pair."], "values": {"has_imaginary_modes": false, "highest_frequency_cm-1": 1286, "optical_frequencies_at_gamma_cm-1": [96, 139, 166, 171, 196, 211, 212, 226, 227, 252, 254, 263, 281, 298, 323, 330, 365, 386, 399, 410, 423, 442, 444, 449, 522, 540, 542, 547, 559, 574, 694, 701, 928, 928, 932, 952, 989, 990, 1001, 1015, 1141, 1178], "highest_longitudinal_frequency_at_gamma_cm-1": 1282, "frequencies_at_zone_boundary_cm-1": {"q = (0, 0, 1/2)": [66, 80, 112, 115, 147, 148, 158, 185, 193, 214, 221, 253, 254, 259, 268, 304, 309, 327, 365, 390, 390, 395, 426, 440, 442, 445, 467, 524, 539, 548, 552, 554, 561, 697, 719, 926, 934, 948, 958, 989, 996, 1006, 1015, 1150, 1286], "q = (1/2, 1/2, 1/2)": [86, 100, 132, 155, 161, 176, 182, 196, 204, 235, 237, 250, 266, 269, 288, 297, 327, 333, 350, 367, 383, 412, 424, 432, 445, 451, 458, 513, 525, 545, 550, 556, 566, 703, 720, 938, 943, 967, 978, 988, 988, 1022, 1036, 1179, 1206], "q = (1/2, 1/2, 0)": [93, 118, 123, 142, 155, 156, 178, 188, 213, 216, 227, 239, 258, 258, 281, 288, 319, 340, 351, 377, 388, 390, 399, 416, 434, 445, 466, 508, 536, 549, 558, 562, 577, 709, 710, 937, 954, 972, 980, 983, 989, 1005, 1067, 1157, 1169], "q = (1, 0, 0)": [94, 112, 129, 134, 140, 153, 154, 182, 212, 229, 232, 250, 258, 262, 271, 294, 305, 319, 343, 350, 377, 401, 402, 411, 436, 442, 451, 522, 529, 545, 557, 561, 606, 691, 712, 924, 932, 947, 952, 974, 980, 1023, 1066, 1139, 1195], "q = (1, 0, 1/2)": [106, 116, 140, 144, 150, 179, 188, 193, 201, 205, 207, 241, 251, 274, 288, 313, 315, 324, 370, 384, 385, 398, 403, 420, 435, 450, 465, 517, 532, 543, 545, 545, 574, 706, 708, 927, 928, 943, 953, 974, 982, 1033, 1087, 1166, 1198]}, "dispersion_cm-1": {"(ζ, 0, 0)": {"ζ = 0": [0, 0, 0, 96, 139, 166, 171, 196, 211, 212, 227, 244, 252, 254, 263, 288, 298, 323, 330, 365, 390, 399, 410, 424, 442, 449, 476, 523, 540, 542, 547, 563, 574, 701, 712, 928, 932, 948, 952, 990, 990, 1015, 1058, 1141, 1201], "ζ = 1/2*": [54, 66, 103, 106, 147, 162, 184, 188, 200, 211, 224, 232, 252, 267, 269, 296, 300, 325, 328, 358, 390, 400, 407, 421, 443, 447, 464, 513, 533, 548, 555, 557, 593, 696, 713, 926, 940, 940, 959, 978, 988, 1009, 1065, 1140, 1198], "ζ = 1": [94, 112, 129, 134, 140, 153, 154, 182, 212, 229, 232, 250, 258, 262, 271, 294, 305, 319, 343, 350, 377, 401, 402, 411, 436, 442, 451, 522, 529, 545, 557, 561, 606, 691, 712, 924, 932, 947, 952, 974, 980, 1023, 1066, 1139, 1195]}, "(0, ζ, 0)": {"ζ = 0": [0, 0, 0, 96, 140, 166, 171, 196, 211, 212, 226, 227, 254, 254, 271, 281, 298, 323, 352, 386, 396, 399, 410, 423, 442, 444, 490, 522, 540, 547, 559, 563, 574, 694, 701, 928, 928, 952, 989, 990, 1001, 1015, 1072, 1141, 1178], "ζ = 1/2*": [97, 102, 126, 145, 162, 165, 171, 186, 211, 222, 226, 239, 250, 276, 278, 283, 325, 330, 378, 380, 383, 383, 401, 406, 436, 443, 449, 526, 526, 542, 558, 573, 579, 699, 718, 932, 951, 961, 979, 987, 1005, 1013, 1065, 1157, 1166], "ζ = 1": [94, 112, 129, 134, 140, 153, 154, 182, 212, 229, 232, 250, 258, 262, 271, 294, 305, 319, 343, 350, 377, 401, 402, 411, 436, 442, 451, 522, 529, 545, 557, 561, 606, 691, 712, 924, 932, 947, 952, 974, 980, 1023, 1066, 1139, 1195]}, "(0, 0, ζ)": {"ζ = 0": [0, 0, 0, 96, 139, 166, 171, 196, 212, 212, 226, 227, 252, 254, 263, 282, 298, 323, 330, 365, 399, 410, 410, 434, 442, 449, 507, 540, 542, 543, 547, 561, 574, 701, 701, 928, 932, 951, 952, 989, 990, 1009, 1015, 1141, 1282], "ζ = 1/4*": [45, 51, 98, 109, 127, 169, 171, 186, 199, 209, 224, 234, 252, 265, 266, 287, 300, 330, 346, 374, 393, 406, 416, 441, 444, 447, 486, 534, 540, 546, 550, 554, 568, 697, 712, 927, 933, 948, 956, 989, 994, 1008, 1015, 1146, 1284], "ζ = 1/2": [66, 80, 112, 115, 147, 148, 158, 185, 193, 214, 221, 253, 254, 259, 268, 304, 309, 327, 365, 390, 390, 395, 426, 440, 442, 445, 467, 524, 539, 548, 552, 554, 561, 697, 719, 926, 934, 948, 958, 989, 996, 1006, 1015, 1150, 1286]}}, "density_of_states": {"bin_width_cm-1": 100, "percent_of_modes": [3, 16, 17, 13, 12, 13, 1, 3, 0, 13, 5, 3, 1]}, "mean_frequency_cm-1": 497, "mean_frequency_by_element_cm-1": {"Mg": 332, "V": 338, "P": 642, "O": 516}, "debye_temperature_of_the_mean_frequency_K": 953, "widest_gap_cm-1": 200, "branch_groups": [{"branches": 33, "range_cm-1": [0, 606], "kinetic_energy_percent": {"O": 65, "V": 17}}, {"branches": 2, "range_cm-1": [691, 724], "kinetic_energy_percent": {"O": 72, "P": 24}}, {"branches": 8, "range_cm-1": [924, 1102], "kinetic_energy_percent": {"O": 72, "P": 22}}, {"branches": 2, "range_cm-1": [1139, 1286], "kinetic_energy_percent": {"O": 65, "P": 34}}], "zero_point_energy_meV_per_atom": 92.4, "vibrational_free_energy_meV_per_atom": {"50 K": 92, "100 K": 91, "200 K": 85, "298 K": 73, "600 K": 4, "1000 K": -138}, "vibrational_entropy_J_per_K_mol_atoms": {"50 K": 0.6, "100 K": 3.0, "200 K": 9.1, "298 K": 14.8, "600 K": 28.1, "1000 K": 39.7}, "isochoric_heat_capacity_J_per_K_mol_atoms": {"50 K": 1.7, "100 K": 5.7, "200 K": 12.2, "298 K": 16.1, "600 K": 21.6, "1000 K": 23.6}, "isochoric_specific_heat_at_298_K_J_per_g_K": 0.695, "mean_on_site_force_constant_N_per_m": {"Mg": 189, "V": 507, "P": 987, "O": 347}, "rms_displacement_along_one_axis_at_298_K_Å": {"Mg": 0.087, "V": 0.069, "P": 0.065, "O": 0.09}, "rms_displacement_along_one_axis_at_0_K_Å": {"Mg": 0.052, "V": 0.038, "P": 0.038, "O": 0.057}, "rms_displacement_by_axis_at_298_K_Å": {"Mg": {"a": 0.074, "b": 0.098, "c": 0.088}, "V": {"a": 0.078, "b": 0.067, "c": 0.06}, "P": {"a": 0.067, "b": 0.068, "c": 0.058}, "O": {"a": 0.085, "b": 0.097, "c": 0.087}}}, "structure": {"cell": {"a": 8.817, "b": 6.372, "c": 6.362, "beta": 101.23}, "sites": [["Mg", "2a", 0, 0, 0], ["V", "4i", 0.3273, 0, 0.7927], ["P", "4i", 0.2725, 0, 0.2645], ["O", "4i", 0.1446, 0, 0.7873], ["O", "4i", 0.3461, 0, 0.498], ["O", "4i", 0.4002, 0, 0.1266], ["O", "8j", 0.1585, 0.1854, 0.1968]], "relaxed_in": "r²SCAN+U (U = 1 eV on V)", "starting_structure": "a calculated one from the Materials Project"}, "ground_state": {"method": "r²SCAN+U", "program": "dft", "energy_above_hull_meV_per_atom": 28, "magnetic_order": "antiferromagnetic"}, "notes_on_the_results": {"notes": ["The zone's boundary is listed only where a wave doubles the cell. The softest mode there has 53% of its kinetic energy on O, 24% on V and 21% on Mg, and moves the atoms mostly along b. Mg moves furthest.", "The forces are those of its calculated antiferromagnetic order at 0 K.", "The remaining notes are on the crystal's structure and ground state.", "The crystal lies 28 meV per atom above another structure of this formula, one built by analogy with a form of NiV₂P₂O₁₀, in space group P2_1/c."]}, "run_times": {"this_property": ["r²SCAN+U single point, 124 runs (spin-polarised): from 18 s (30 atoms, 72 k-points) to 1.7 min (60 atoms, 36 k-points) on 16 vCPUs, summing to 84 min.", "PBEsol+U single point, 2 runs (30 atoms, 30 k-points, spin-polarised): 16 to 19 s each on 4 vCPUs.", "PBEsol+U single point (30 atoms, 120 k-points, spin-polarised): 19 s on 16 vCPUs (AMD EPYC).", "PBEsol+U search for the lowest filling of the orbitals (30 atoms, 9 k-points, spin-polarised, light settings): 8 s on 4 vCPUs (Intel Xeon).", "PBEsol+U relaxation (30 atoms, 30 k-points, spin-polarised, 6 steps): 16 s on 16 vCPUs (Intel Xeon).", "PBEsol+U single point with band energies, 3 runs (30 atoms, 120 k-points, spin-polarised): from 21 s (bands at 15 k-points) to 28 s (bands at 74 k-points) on 16 vCPUs (AMD EPYC), summing to 76 s.", "PBEsol+U DFPT permittivity and Born charges with their ground state (30 atoms, 42 k-points, further k-points of its own for the field's response, spin-polarised): 2.5 min on 16 vCPUs (AMD EPYC).", "phonopy, phonon spectrum and thermal properties from given force constants (15 atoms): 5 s on 4 vCPUs (AMD EPYC).", "phonopy, phonon density of states from given force constants (15 atoms): 2 s on 4 vCPUs (AMD EPYC).", "phonopy, phonon dispersion from given force constants (15 atoms): 1 s on 4 vCPUs (AMD EPYC).", "Together these used 24 vCPU-hours."]}}